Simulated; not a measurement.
{"title": "HCl breaking the Ge–Si back bond of (*Si)₂(*SiH)GeH, on Si(100)-(2×1), with one H on each dimer atom", "sort": "cleavage of a back bond", "process": "chemical etching, by neutral molecules or atoms in a vacuum, with no ions, light or solvent", "equation": "(*Si)₂(*SiH)GeH + HCl(g) → (*Si)(*SiH)GeHCl + *SiH", "notation": "A star marks an atom that is bound to the rest of the solid, a dot a dangling bond, and (g) one molecule or atom in the gas.", "surface": "Si(100)-(2×1), with one H on each dimer atom. Ge took the place of the reacting Si atom.", "molecules": ["HCl, hydrogen chloride"], "series": [{"series": "A molecule breaks one of a surface atom's bonds (the proton's relay: none; the surface: Si(100)-(2×1), with one H on each dimer atom; the site: 1; the bond: to *Si (a back bond); the atom's end groups: H; the atom's bonds to the solid: 3; the reacting element: Ge)", "what_changes": "the etchant", "here": "HCl"}, {"series": "A molecule breaks one of a surface atom's bonds (the etchant: HCl; the proton's relay: none; the surface: Si(100)-(2×1), with one H on each dimer atom; the site: 1; the atom's end groups: H; the atom's bonds to the solid: 3; the reacting element: Ge; the kind of bond: one to the solid)", "what_changes": "the bond", "here": "to *Si (a back bond)"}, {"series": "A molecule breaks one of a surface atom's bonds (the etchant: HCl; the proton's relay: none; the surface: Si(100)-(2×1), with one H on each dimer atom; the site: 1; the bond: to *Si (a back bond); the atom's end groups: H; the atom's bonds to the solid: 3)", "what_changes": "the reacting element", "here": "Ge"}], "method": {"slab": "The slab was cut from the bulk crystal, with 7 atomic layers and an H-capped back. The lowest 2 layers and their H are held. For this record DFT relaxed all but the 32 held atoms of the slab's 80 (GeSi₅₅H₂₄), in a periodic cell of 10.87 by 10.87 Å at 90° (1.18 nm²) that is 25 Å high.", "dft": "Plane-wave PAW DFT, with a cutoff of 510 eV (around which the plane waves fade out), a 2×2 mesh of k-points shifted from Γ by 0.5 and 0.5 of a step, Gaussian smearing of 0.01 eV and a dipole correction. Each gas is one molecule in a box, at the same cutoff. Structures were converged on r²SCAN+rVV10's own forces, to 0.03 eV/Å unless a doubt says otherwise, by our optimiser, in which a learned potential only chooses the next point. Each energy is then a single point with a search for lower electronic states, magnetic ones included. The values in HSE06-D3(BJ), rev-vdW-DF2, RPBE and ωB97M-V are such single points on r²SCAN+rVV10's structures, and not those methods' own minima or saddles. RPBE has no dispersion term, so can put a state that dispersion binds, as it does a large adsorbed molecule, far too high.", "search": "Paths were searched with the potential PET-MAD (PET-MAD-S 1.6, learned from r²SCAN without spin), with D3(BJ) added. From 2 choices of reacting atoms it relaxed 240 poses with the bonds half made, tried to climb from 3 of them to saddles, and drove the bonds from 78 other starts, and found 0 paths. A path, or another reaction altogether, may exist. Beside those counts, a second search from 23 new starts, with another learned potential, offered DFT no further path.", "zero_point_terms": "They are harmonic, from the vibrations of 12 atoms at and around the reacting bonds, with all the others held.", "warnings": "The optimiser's points go through the program's interface for dynamics, which can warn of a trajectory's energy whenever the search jumps to an unrelated structure. A real change of electronic state at a given structure shows against its single point, and is then listed as a doubt."}, "known_errors": ["Where 17 saddles from the same search were set against experiments, mostly for small molecules on silicon and metals, r²SCAN+rVV10's energy from the gas was off by 0.38 eV on average (70% of their mean size), and too low in 16. Against seven measured activation energies of eliminations from silanes, halodisilanes and germanes in the gas, r²SCAN+rVV10 with zero-point terms was off by 0.18 eV on average (8%), and missed our mark on the changes between like reactions (0.28 eV off, or about 100% of their mean size). On those molecules ωB97M-V (7%) and CCSD(T) (5%) met our marks. The highest step of one atom's removal didn't predict the measured activation energies of eight whole etches of Si and SiO₂, and missed our mark. Three of those, all by halogens or their atoms, had a stage for which no path to a stable product was found, and the other five were off by 0.8 eV on average (about 80%).", "In a random 44 steps with a whole barrier, a harder search from another seed moved that by a mean 0.04 eV (3%), and lowered no highest saddle by over 0.05 eV, but in two it found only a barrier 0.3 or 0.5 eV (5 or 48%) higher. Of eight with a partial or stray path, it lowered one by 1.05 eV (75% of those barriers' mean). Of 11 with no barrier, it gave a saddle in one. ", "Energies are electronic ones, extrapolated to no smearing, with no zero-point, thermal or entropy terms and no spin–orbit coupling. They hold for this slab and coverage, and the slab's size wasn't varied for this case."], "doubts": ["This is the flat monohydride, whereas a wafer that was last cleaned in HF is rougher and richer in H."], "reacting_bonds": {"mechanism_searched": "The reacting Ge atom gains Cl, and the Si atom from which it parts gains H.", "where_the_product's_search_began": "directly", "bonds_to_form": ["Ge49–Cl81", "Si48–H82"], "bonds_to_break": ["Cl81–H82", "Ge49–Si48"]}, "outcome": "No path for this step was found, so the barrier is unknown. The search ended thus: “The search with the potential found no path.” The product is the lowest that a separate search with the potential found, relaxed by DFT. That was the first search's, and a lower one was then found.", "values": [{"quantity": "barrier", "definition": "No path was found.", "eV": null}, {"quantity": "reaction energy", "definition": "The energy of the surface after the step less that of the reactants apart. It's negative where the step releases energy.", "eV": {"r²SCAN+rVV10": 0.12, "HSE06-D3(BJ)": 0.14, "rev-vdW-DF2": 0.11, "RPBE": 0.51, "ωB97M-V": 0.09}, "agreement": "The slab's 4 methods with dispersion agree on the sign, and span 0.05 eV, or 42% of r²SCAN+rVV10's value. RPBE, without dispersion, has the same sign as r²SCAN+rVV10.", "zero_point_term_to_add_eV": {"r²SCAN+rVV10": 0.06}}, {"quantity": "reaction energy to the lowest product found", "definition": "The same equation's energy, to the lowest product found, which was built from another form of it by exchanging the places of unlike groups on one or two atoms, and relaxed by DFT. No path to that product was calculated. This case's series take this value. Its route or site: directly. In it Si48 is bonded to H82, Si36, Si33 and Si56; Ge49 is bonded to H73, Cl81, Si52 and Si41; Cl81 is bonded to Ge49; H82 is bonded to Si48.", "eV": {"r²SCAN+rVV10": 0.03, "HSE06-D3(BJ)": 0.06, "rev-vdW-DF2": 0.02, "RPBE": 0.44, "ωB97M-V": 0.0}, "agreement": "The slab's 4 methods with dispersion span 0.06 eV."}], "states": {"about": "All of these are r²SCAN+rVV10's, unless a key names another method. An atom's number is its place in the cell, and a bonded neighbour is any atom within about 1.3 times the sum of the covalent radii, which at a saddle can be a mere contact. Energies count from the surface before the step, with any arriving gas far away. Stiff vibrations are the harmonic ones above 1300 cm⁻¹, of the atoms around the reacting bonds alone. Bader's charges are left out where their basins were doubtful, and on a slab with covalent bonds between like atoms, where their signs can mislead. Löwdin's are on another scale, and are too positive by the electrons that their orbitals miss, as their mean shows. A slab's gap and edges are those of the whole thin slab at its k-points, surface states and underside included, so they aren't the material's own. Those points omit Γ, so they can overstate even the slab's gap, and serve only to compare states. Where a molecule has no bound empty level, its LUMO is a state of its box. The dipole is the whole cell's, and is positive where its positive end is on top.", "in_order": [{"state": "the surface before the step", "is": "a minimum", "lengths_Å": {"Ge49–Si48": 2.39}, "stiff_vibrations_per_cm": [2065, 2158, 2160], "bonded_neighbours_Å": {"Si48": "Si36 2.35, Si56 2.35, Si33 2.38, Ge49 2.39", "Ge49": "H73 1.54, Si48 2.39, Si41 2.39, Si52 2.45"}, "loewdin_charges_e": {"Si48": 0.04, "Ge49": 0.03, "mean of all atoms": 0.04}, "gap_eV": {"r²SCAN+rVV10": 1.7, "HSE06-D3(BJ)": 2.12}, "band_edges_from_the_vacuum_eV": {"r²SCAN+rVV10": {"highest_filled": -5.23, "lowest_empty": -3.53}, "HSE06-D3(BJ)": {"highest_filled": -5.47, "lowest_empty": -3.34}}, "dipole_e_Å": 0.04}, {"state": "the arriving gas", "is": "a molecule of HCl", "lengths_Å": {"Cl81–H82": 1.28}, "stiff_vibrations_per_cm": [2972], "bonded_neighbours_Å": {"Cl81": "H82 1.28", "H82": "Cl81 1.28"}, "loewdin_charges_e": {"Cl81": -0.19, "H82": 0.28, "mean of all atoms": 0.05}, "homo_lumo_gap_eV": {"r²SCAN+rVV10": 7.77, "HSE06-D3(BJ)": 8.29}}, {"state": "the surface after the step", "is": "a minimum", "energy_eV": 0.12, "lengths_Å": {"Ge49–Cl81": 2.19, "Si48–H82": 1.48, "Cl81–H82": 2.65, "Ge49–Si48": 3.69}, "stiff_vibrations_per_cm": [2029, 2157, 2185, 2236], "bonded_neighbours_Å": {"Si48": "H82 1.48, Si36 2.34, Si33 2.34, Si56 2.35", "Ge49": "H73 1.55, Cl81 2.19, Si52 2.43, Si41 2.46", "Cl81": "Ge49 2.19", "H82": "Si48 1.48"}, "loewdin_charges_e": {"Si48": 0.14, "Ge49": 0.35, "Cl81": -0.27, "H82": -0.08, "mean of all atoms": 0.04}, "gap_eV": {"r²SCAN+rVV10": 1.78, "HSE06-D3(BJ)": 2.22}, "band_edges_from_the_vacuum_eV": {"r²SCAN+rVV10": {"highest_filled": -5.58, "lowest_empty": -3.8}, "HSE06-D3(BJ)": {"highest_filled": -5.83, "lowest_empty": -3.61}}, "dipole_e_Å": -0.18}]}, "structures": {"about": "Positions in Å of the reacting groups and the atoms that hold them, with the vacuum along +z. The minima and saddles are r²SCAN+rVV10's. The slab is periodic in its plane, so two bonded atoms may be printed a cell apart.", "the surface before the step": "Si33 0.00 5.44 12.48; Si36 2.72 2.72 12.24; Si41 4.17 6.74 13.72; Si48 1.42 3.99 13.72; Ge49 3.22 4.93 14.98; Si52 4.95 3.20 14.95; Si56 0.50 2.20 14.95; H73 2.83 5.32 16.41", "the surface after the step": "Si33 -0.08 5.44 12.39; Si36 2.73 2.74 12.23; Si41 4.23 6.73 13.85; Si48 1.30 3.98 13.60; Ge49 4.10 5.13 15.72; Si52 5.16 3.06 15.03; Si56 0.49 2.24 14.95; H73 5.10 5.68 16.76; Cl81 2.33 4.98 16.99; H82 2.15 4.93 14.35"}, "run_times": ["r²SCAN+rVV10 relaxation, with the learned potential PET-MAD choosing the steps, 6 runs (80 to 82 atoms): 35 to 58 s each on 16 vCPUs (AMD EPYC, AMD EPYC 9755).", "r²SCAN+rVV10 single point, with a search for lower electronic states, 6 runs (80 to 82 atoms): 40 to 96 s each on 16 vCPUs (AMD EPYC, AMD EPYC 9755, Intel Xeon 6975P-C).", "search for the step's paths with the learned potential PET-MAD and D3(BJ), 2 runs (82 atoms): 1,146 to 4,081 s each on 16 vCPUs (Intel Xeon).", "starts for a second search with the learned potential PET-MAD and D3(BJ), 2 runs (82 atoms): 216 to 254 s each on 8 vCPUs (AMD EPYC).", "searches for saddles and their ends with a learned potential, and not DFT, 2 runs (82 atoms): 66 to 86 s each on one shared H100.", "single points on a second search's paths with the learned potential PET-MAD and D3(BJ) (82 atoms): 28 s on 4 vCPUs (Intel Xeon).", "r²SCAN+rVV10 relaxation of a molecule in the DFT code, with the learned potential PET-MAD choosing the steps (2 atoms): 11 s on 8 vCPUs (AMD EPYC).", "r²SCAN+rVV10 single point of a molecule in the DFT code, with a search for lower electronic states (2 atoms): 14 s on 8 vCPUs (AMD EPYC).", "r²SCAN+rVV10 search for saddles and their ends in the DFT code, with the learned potential PET-MAD choosing the steps (82 atoms): 674 s on 16 vCPUs (Intel Xeon).", "search for the lowest product with the learned potential PET-MAD and D3(BJ) (82 atoms): 156 s on 16 vCPUs (Intel Xeon).", "rev-vdW-DF2 single point, with a search for lower electronic states, 4 runs (80 to 82 atoms): 47 to 79 s each on 16 vCPUs (AMD EPYC 9755, Intel Xeon, Intel Xeon 6975P-C).", "RPBE single point, with a search for lower electronic states, 4 runs (80 to 82 atoms): 28 to 49 s each on 16 vCPUs (AMD EPYC, AMD EPYC 9755).", "HSE06-D3(BJ) single point, with a search for lower electronic states (82 atoms): 15 s on one H100.", "ωB97M-V single point, with a search for lower electronic states (82 atoms): 30 s on one H100.", "rev-vdW-DF2 single point of a molecule in the DFT code, with a search for lower electronic states (2 atoms): 8 s on 8 vCPUs (AMD EPYC).", "RPBE single point of a molecule in the DFT code, with a search for lower electronic states (2 atoms): 5 s on 8 vCPUs (AMD EPYC).", "HSE06-D3(BJ) single point of a molecule in the DFT code, with a search for lower electronic states (2 atoms): 11 s on 8 vCPUs (AMD EPYC).", "ωB97M-V single point of a molecule in the DFT code, with a search for lower electronic states (2 atoms): 29 s on 8 vCPUs (AMD EPYC).", "HSE06-D3(BJ) single point, with a search for lower electronic states (80 atoms): 13 s on one H200.", "ωB97M-V single point, with a search for lower electronic states (80 atoms): 37 s on one H200.", "HSE06-D3(BJ) single point, with a search for lower electronic states, 2 runs (82 atoms): 399 to 489 s each on 16 vCPUs (Intel Xeon).", "ωB97M-V single point, with a search for lower electronic states, 2 runs (82 atoms): 1,140 to 1,398 s each on 16 vCPUs (Intel Xeon, Intel Xeon 6975P-C).", "r²SCAN+rVV10 force constants by finite differences in the DFT code, 3 runs (80 to 82 atoms): 463 to 1,578 s each on 16 vCPUs (AMD EPYC, AMD EPYC 9755, Intel Xeon).", "r²SCAN+rVV10 force constants by finite differences in the DFT code (2 atoms): 21 s on 8 vCPUs (AMD EPYC)."]}